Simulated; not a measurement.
{"formula": "Hg2SiO4", "space_group": "Fddd", "property": "effective masses", "method": {"name": "r²SCAN+rVV10 without spin–orbit coupling or phonons, as the bare bands' conductivity masses, averaged over each edge's carriers at 300 K", "program": "The DFT code and BoltzTraP2 26.3.1", "known_error": "In our tests against HSE06 with spin–orbit coupling, r²SCAN's mean masses were 8% off for the electrons of 12 semiconductors and 13% off for the holes of nine, which were mostly too light."}, "notes": ["A carrier's mass is the harmonic mean over directions.", "The distance to the next band is the least at one k-point, among the states within 0.1 eV of the edge.", "The remaining notes are on the crystal's structure and ground state.", "The gap in r²SCAN+rVV10 is typically 20 to 30% too narrow, by our tests."], "structure": {"origin_choice": 2, "cell": {"a": 6.513, "b": 10.527, "c": 11.255}, "sites": [["Hg", "16f", 0.125, 0.4463, 0.125], ["Si", "8a", 0.125, 0.125, 0.125], ["O", "32h", 0.0141, 0.2788, 0.4559]], "relaxed_in": "r²SCAN+rVV10", "starting_structure": "a calculated one from the Materials Project"}, "values": {"electron_mass_mₑ": 0.43, "electron_masses_by_direction_mₑ": {"along c": 0.27, "along a": 0.54, "along b": 0.75}, "electron_density_of_states_mass_mₑ": 0.47, "effective_density_of_conduction_states_at_300_K_per_cm3": 8.1e+18, "conduction_bottom_at": "Γ", "distance_to_the_next_conduction_band_eV": 2.56, "hole_mass_mₑ": 2.0, "hole_masses_by_direction_mₑ": {"along a": 1.1, "along c": 2.2, "along b": 6.0}, "hole_density_of_states_mass_mₑ": 2.3, "effective_density_of_valence_states_at_300_K_per_cm3": 9e+19, "valence_top_at": "Γ", "distance_to_the_next_valence_band_eV": 0.3}, "ground_state": {"method": "r²SCAN+rVV10", "program": "dft", "energy_above_hull_meV_per_atom": 11, "magnetic_order": "none"}, "run_times": {"this_property": ["r²SCAN+rVV10 single point with band energies, 6 runs (14 atoms, 45 k-points): from 6 s (bands at 57 k-points) to 19 s (bands at 320 k-points) on 16 vCPUs, summing to 73 s.", "BoltzTraP2, band interpolation and Boltzmann transport (14 atoms, 5 bands, 610 irreducible k-points): 23 s on 4 vCPUs (AMD EPYC).", "Together these used 21 vCPU-minutes."]}}